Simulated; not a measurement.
{"formula": "Cs2Dy2Se3S", "space_group": "P3m1", "property": "orbital make-up of the electronic states", "method": {"name": "r²SCAN+rVV10, with Löwdin's projections of the states", "program": "our DFT code", "known_error": "In our tests on 61 crystals, our DFT code and VASP agreed within 0.05 eV on a centre and 1 point on a share nine times in ten, but another choice of orbitals often changes a share by 10 to 60% of itself, and typically moves a centre by 0.1 eV, or by 0.3 for an early metal's d and 0.7 for a metal's p."}, "notes": ["Our DFT code projects the states on free atoms' orbitals, made orthogonal by Löwdin's method, and our own script averages over energy, so counts and shares are approximate.", "A shell's centre is the mean energy of the middle 80% of its filled states, over all its element's atoms, and its marks are the means around their 10% and 90% points. Its count includes its share of the bonds, so a formally empty shell has one too.", "Energies are from the valence-band top, and states are counted down to −17 eV. A shell may have gaps between its marks, so its centre is a mean and needn't be a level. Weight in a distant band can pull a mark far out, and the centre too.", "The shares of the highest filled and the lowest empty state are means over any states that are degenerate with them. Those within 0.3 eV can differ, since a flatter band nearby can outweigh that state.", "The rest of the states lies in shells that aren't named, such as most elements' outer s, or in no orbital, as between the atoms. Most metals' empty p shells aren't projected on, so their neighbours' counts and shares take in part of that weight.", "The empty d shell of Cs isn't projected on, so the other atoms' shares take in part of that weight.", "The d shell of Dy is wide enough to take in part of the neighbours' states, so its weight in the filled states can be too high.", "These states are calculated without spin–orbit coupling, which would split Cs 5p and Se 4p.", "The remaining notes are on the crystal's structure and ground state.", "Dy is calculated as trivalent, with its 4f electrons held in the core, so their moment and levels are left out. Its PAW file is pslibrary's, regenerated with an added f projector that was set by agreement with VASP.", "The gap in r²SCAN+rVV10 is usually too narrow, but the 4f levels that are left out, above all Pr's and Tb's, can really lie inside a wide gap, and make the real one narrower still."], "values": {"filled_shells": {"Cs 5p": {"electrons_per_atom": 6.0, "centre_eV": -8.34, "lower_mark_eV": -8.9, "upper_mark_eV": -8.1}, "Dy 5d": {"electrons_per_atom": 1.8, "centre_eV": null, "lower_mark_eV": null, "upper_mark_eV": -1.1}, "Se 4p": {"electrons_per_atom": 4.9, "centre_eV": -1.5, "lower_mark_eV": -2.7, "upper_mark_eV": -0.6}, "S 3p": {"electrons_per_atom": 4.9, "centre_eV": -1.89, "lower_mark_eV": -2.9, "upper_mark_eV": -0.8}}, "shares_within_0.3_eV_of_the_valence_band_top_percent": {"Se 4p": 87, "S 3p": 8, "Dy 5d": 3, "the rest": 3}, "shares_within_0.3_eV_of_the_conduction_band_bottom_percent": {"Dy 5d": 64, "Se 4p": 4, "S 3p": 1, "the rest": 30}, "shares_of_the_highest_filled_state_percent": {"Se 4p": 98, "the rest": 2}, "shares_of_the_lowest_empty_state_percent": {"Dy 5d": 64, "Se 4p": 3, "S 3p": 1, "the rest": 32}}, "structure": {"cell": {"a": 4.161, "c": 16.454}, "sites": [["Cs", "1a", 0, 0, 0], ["Cs", "1b", "1/3", "2/3", 0.4929], ["Dy", "1c", "2/3", "1/3", 0.2392], ["Dy", "1c", "2/3", "1/3", 0.7466], ["Se", "1a", 0, 0, 0.335], ["Se", "1a", 0, 0, 0.6515], ["Se", "1b", "1/3", "2/3", 0.842], ["S", "1b", "1/3", "2/3", 0.1534]], "relaxed_in": "r²SCAN+rVV10", "starting_structure": "a calculated one from the Open Quantum Materials Database"}, "ground_state": {"method": "r²SCAN+rVV10", "program": "our DFT code", "energy_above_hull_meV_per_atom": 4, "magnetic_order_without_4f_moments": "none"}, "notes_on_the_results": {"notes": ["Part of Dy 5d lies far down, among the s bands, which pull its lower mark down to −11.3 eV, and can pull its centre too, which comes out at −2.82 eV, so neither is given as a value.", "The highest energy at which Cs 5p holds most of the states is −7.88 eV, and the next band begins 4.50 eV above that."]}, "run_times": {"this_property": ["Our DFT code, r²SCAN+rVV10 single point with density of states (8 atoms, 147 k-points, 900-point k-mesh for the density of states): 28 s on 16 vCPUs (Intel Xeon)."]}}